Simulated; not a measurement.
{"material": "amorphous Ge₁₀As₅Te₈₅", "nominal_atomic_percent": {"As": 5.0, "Ge": 10.0, "Te": 85.0}, "how_its_cells_were_made": "A learned potential (a NEP) cooled 6 melts of about 100 atoms (starting temperature 1200 K) at 0.7 K/ps, under 0.3 GPa, and another, PET-MAD, annealed them. VASP, in r²SCAN+rVV10 without spin, then relaxed each glass's atoms and volume at 0 K. The melts were cooled under a load, which was chosen to bring six trial glasses near their measured densities. So fast a quench leaves more disorder than a real glass has, and the composition may really crystallise or unmix.", "cell": "Number 5 of 6. One cell's values scatter about the glass's.", "atoms_in_the_cell": {"As": 4, "Ge": 10, "Te": 84}, "structure": {"method": "A learned potential's quench, last relaxed in r²SCAN+rVV10 by our DFT code.", "cubic_cell_side_angstrom": 15.161, "positions_angstrom": {"As": [[12.41, 8.66, 10.76], [9.17, 2.0, 8.45], [3.49, 11.5, 3.26], [10.69, 5.55, 0.79]], "Ge": [[14.13, 7.82, 14.67], [7.12, 4.82, 7.62], [10.37, 6.2, 6.47], [10.02, 8.55, 13.33], [4.58, 6.98, 9.71], [6.29, 9.18, 12.25], [14.82, 11.74, 10.62], [12.4, 11.24, 7.68], [0.09, 1.38, 14.12], [13.93, 4.86, 10.87]], "Te": [[2.86, 2.63, 5.09], [11.87, 3.26, 10.05], [14.27, 3.98, 2.4], [0.57, 1.78, 8.21], [0.72, 5.34, 13.46], [14.95, 14.22, 5.96], [13.83, 6.2, 8.49], [12.81, 2.53, 7.18], [8.95, 11.86, 8.9], [0.98, 3.35, 10.51], [7.48, 2.47, 6.46], [5.39, 3.33, 10.65], [0.54, 0.37, 11.69], [4.07, 13.69, 14.74], [8.83, 13.17, 6.42], [2.96, 5.32, 3.97], [12.23, 7.95, 5.73], [10.68, 10.48, 11.77], [0.45, 8.57, 3.88], [8.6, 2.15, 1.91], [7.88, 0.17, 9.87], [4.32, 5.94, 12.12], [6.05, 1.81, 12.95], [3.86, 8.66, 12.97], [13.85, 15.0, 0.61], [7.46, 8.26, 0.95], [7.28, 9.71, 3.48], [4.78, 1.63, 3.19], [10.56, 6.09, 9.07], [9.64, 0.5, 3.89], [13.05, 10.31, 0.08], [11.1, 2.91, 0.78], [10.92, 8.78, 3.31], [12.96, 6.6, 1.71], [4.05, 8.85, 6.2], [6.39, 15.1, 0.66], [4.56, 5.08, 7.87], [9.87, 9.77, 0.49], [6.93, 12.55, 2.06], [3.86, 11.62, 6.12], [5.51, 13.08, 11.95], [4.72, 8.59, 3.45], [4.37, 11.2, 0.52], [0.17, 5.3, 4.66], [3.33, 1.01, 8.32], [5.88, 4.26, 3.12], [14.65, 9.96, 7.32], [7.41, 11.38, 13.09], [12.23, 0.92, 11.66], [12.56, 12.77, 9.8], [6.27, 14.59, 7.42], [2.79, 14.1, 2.8], [10.29, 9.67, 7.84], [13.68, 1.13, 4.65], [13.76, 3.58, 13.93], [9.61, 13.32, 2.34], [11.68, 12.55, 5.54], [0.89, 11.23, 3.04], [2.34, 2.05, 0.13], [12.24, 13.59, 13.88], [2.56, 14.7, 5.59], [11.93, 6.83, 12.69], [6.45, 8.85, 9.65], [7.78, 7.19, 13.21], [9.51, 1.25, 12.18], [7.52, 3.7, 14.31], [2.45, 8.36, 9.11], [1.29, 6.26, 7.67], [7.84, 6.91, 6.19], [10.8, 4.24, 4.79], [5.44, 4.98, 0.47], [9.72, 14.52, 14.49], [5.29, 12.44, 8.98], [9.28, 5.89, 3.02], [10.89, 0.4, 7.25], [1.4, 8.12, 1.27], [0.74, 1.56, 2.43], [7.96, 4.71, 10.1], [1.98, 5.39, 0.85], [1.22, 11.86, 8.51], [12.62, 10.99, 2.76], [0.46, 12.87, 12.8], [3.12, 14.07, 10.17], [14.75, 9.34, 11.72]]}}, "density": {"method": "The volume that VASP's r²SCAN+rVV10 gave after the learned potential's quench.", "known_error": "It was about 4% under the measured density in 32 chalcogenide glasses and films.", "g_per_cm3": 5.6}, "thermal_conductivity": {"method": "Calculated by the harmonic theory of Allen and Feldman, in r²SCAN+rVV10 without spin, by our plane-wave PAW DFT code. That relaxed the cell's atoms again at its volume, to 0.003 eV/Å, and found its force constants by perturbation theory, at 300 eV and Γ. They were interpolated to 4×4×4 wavevectors. The long-ranged forces of the Born charges are left out in this cell, where the filled and empty levels at that k-point, which may be a defect's, lie within 0.5 eV, and the levels there are smeared by 0.05 eV. A mode's diffusivity sums its couplings to the others by the heat flux, and we gave that sum's delta function a Gaussian's standard deviation of 0.27 meV, which is four spacings of the lower half of the modes. The modes have Bose–Einstein statistics, and the structure is frozen at every temperature. Anharmonicity, the long free paths of sound waves, any electrons' heat and a film's interfaces are left out.", "known_error": "It usually reads low, and it failed its check on changes. For about 35 chalcogenide glasses and films at room temperature, it gave a median of about 0.75 of the measured value, and 0.6 to 1.15 for eight in ten. Most bulk selenides read about 0.7, as did Ge₂Sb₂Te₅, the best-measured film, while one laboratory's films and two Te-rich glasses mostly read high. It followed the changes among bulk Ge–Ga–Se glasses, but among like tellurides it did worse than assuming none. Other temperatures are unchecked, and many such glasses soften or crystallise below 600 K.", "at_300_k_w_per_m_k": 0.127, "along_x_y_and_z_at_300_k_w_per_m_k": [0.125, 0.126, 0.13], "by_temperature_w_per_m_k": {"100 K": 0.121, "150 K": 0.124, "200 K": 0.126, "250 K": 0.127, "300 K": 0.127, "400 K": 0.127, "500 K": 0.128, "600 K": 0.128}}, "run_times": ["r²SCAN+rVV10 relaxation, perturbation theory and Allen–Feldman sums in our DFT code (98 atoms): 3,152 s on 16 vCPUs (AMD EPYC)."]}